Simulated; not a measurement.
{"formula": "YOF", "space_group": "R-3m", "property": "a dopant's or impurity's charge states, levels and formation energy", "of": {"defect": "Sc on Y's site"}, "series": ["Guests on Y's site in YOF (R-3m)", "Sc on Y's site in different crystals"], "results": {"r²SCAN": {"method": {"name": "r²SCAN supercell at one k-point, searched from several starting structures in PBEsol, corrected for its size, and set against HSE06's band edges, with the energies of the states that are stable or nearly so from a larger supercell of 132 atoms", "program": "VASP 6.6.1 for the supercells and the alignment of the band edges, and our DFT code for the host's permittivities, gap in HSE06 and competing phases, with our own scripts for the search, the relaxations and the size correction", "known_error": "As it's run here, against 16 measured levels of s and p elements on a site (12 in Si or Ge), this method was 0.09 eV off on average, or 7% of the gap (34% at worst), where guessing mid-gap is 31% off. That passed our mark. It gave no value for 2 more. The tests of the method as it's run here weren't blind: the calculation, and our rules for which values count, were refined after results on those cases had been seen, though nothing was fitted to them. Formation energies were checked only for 8 interstitial 3d metals in Si, and were 0.43 eV (16%) from measured ones on average, and mostly too low.", "formation_energies": "They are VASP's, all lowered by 0.06 eV, which is our DFT code's difference from it on single points at a charge of 0, each with its own elements. That is because VASP's PAW files here are lighter."}, "values": {"host_band_gap_in_HSE06_eV": 6.64, "stable_charges": [0, -1, -2], "further_charges_may_be_stable": true, "transition_levels": [{"charges": "0/-1", "above_valence_band_eV": 6.1, "below_conduction_band_eV": 0.54}, {"charges": "-1/-2", "above_valence_band_eV": 6.2, "below_conduction_band_eV": 0.44}], "formation_energy_with_fermi_level_at_valence_band_top_eV": {"0": 0.54, "-1": 6.64, "-2": 12.84}, "formation_energy_with_fermi_level_in_mid_gap_eV": 0.54, "growth_for_these_energies": {"favours_the_defect": "most", "chemical_potentials_from_elements_at_0_K_eV": {"Sc": -0.01, "Y": -0.27}, "in_equilibrium_with": ["solid Sc₂O₃ from the Materials Project", "solid Y₃O₂F₅ (structure by analogy)"]}, "unpaired_electrons": {"0": 0, "-1": 1, "-2": 0}}, "bader_charges": {"method": "Bader's partition of r²SCAN's density in our DFT code, on VASP's structures and spins, in units of e. They are usually much smaller than formal charges.", "doubt": "For this defect, or for many in silicon, our DFT code warned of the partition, or left some electrons in basins without a nucleus. So all these charges may be far off.", "by_the_cell's_charge": {"+3": {"guest": 2.18, "atom_that_it_replaces": 2.29, "nearest_neighbours": [{"element": "O", "count": 3, "mean_charge": -1.07, "in_the_perfect_crystal": -1.44}, {"element": "F", "count": 4, "mean_charge": -0.83, "in_the_perfect_crystal": -0.85}]}, "+2": {"guest": 2.18, "atom_that_it_replaces": 2.29, "nearest_neighbours": [{"element": "O", "count": 3, "mean_charge": -1.18, "in_the_perfect_crystal": -1.44}, {"element": "F", "count": 4, "mean_charge": -0.84, "in_the_perfect_crystal": -0.85}]}, "0": {"guest": 2.13, "atom_that_it_replaces": 2.29, "nearest_neighbours": [{"element": "O", "count": 4, "mean_charge": -1.41, "in_the_perfect_crystal": -1.44}]}, "−1": {"guest": 1.86, "atom_that_it_replaces": 2.29, "nearest_neighbours": [{"element": "O", "count": 4, "mean_charge": -1.45, "in_the_perfect_crystal": -1.44}, {"element": "F", "count": 1, "mean_charge": -0.86, "in_the_perfect_crystal": -0.85}]}, "−2": {"guest": 2.09, "atom_that_it_replaces": 2.29, "nearest_neighbours": [{"element": "O", "count": 4, "mean_charge": -1.43, "in_the_perfect_crystal": -1.44}, {"element": "F", "count": 1, "mean_charge": -0.86, "in_the_perfect_crystal": -0.85}]}, "−3": {"guest": 2.08, "atom_that_it_replaces": 2.29, "nearest_neighbours": [{"element": "O", "count": 4, "mean_charge": -1.44, "in_the_perfect_crystal": -1.44}, {"element": "F", "count": 2, "mean_charge": -0.86, "in_the_perfect_crystal": -0.85}]}}}, "second_code": {"method": "Our DFT code repeated the stable states in r²SCAN as single points on VASP's structures and spins, with its own PAW files and its own energies of the elements. It then searched each for a lower electronic state, with the spin free and the atoms held. The structures, the band edges, any change in a larger supercell and any hydrogen-like estimate are taken from the first calculation, so those aren't checked. For a localised carrier only the closed shell at its structure was repeated, since its energy is taken from that.", "levels_above_valence_band": {"(0/−1)": {"VASP_eV": 6.1, "dft_eV": 6.09, "difference_as_percent_of_the_gap": 0.0}, "(−1/−2)": {"VASP_eV": 6.2, "dft_eV": 6.17, "difference_as_percent_of_the_gap": -0.5}}, "formation_energy_from_the_elements_in_mid_gap": {"VASP_eV": 0.86, "dft_eV": 0.8, "difference_as_percent": -6.8}, "search_by_charge": {"+3": "It found no state more than 0.05 eV lower.", "+2": "It found no state more than 0.05 eV lower.", "0": "It found no state more than 0.05 eV lower.", "−1": "It found no state more than 0.05 eV lower.", "−2": "It found no state more than 0.05 eV lower.", "−3": "It found no state more than 0.05 eV lower."}}, "g0w0": {"method": "Our DFT code ran G₀W₀ from r²SCAN, without spin–orbit coupling, on the host's own cell, with a k-mesh of 8×8×4, and on the defect's closed shells, with the supercell's 66 sites and one k-point. A closed shell's quasiparticle gives the level with the atoms held, and our own code corrects that for the cell's size, taking its charge as a point. VASP's energy of the relaxation that follows is added where an electron leaves, and subtracted where one arrives. A level that takes several electrons at once is the mean of its steps. These levels weren't converged in the cell's size or checked against measurements, and a d or f level can depend strongly on the functional from which G₀W₀ starts.", "host's_gap_eV": 7.62, "levels": {"(0/−1)": {"r²SCAN's_level_as_percent_of_HSE06's_gap": 92, "no_value_in_G₀W₀": "Some of the charge went to a band."}}}}, "HSE06": {"method": {"name": "HSE06 supercell at one k-point, with the atoms relaxed from where r²SCAN left them after a search in PBEsol, and also from where the other hybrid did, and corrected for its size, with r²SCAN's changes of energy in a larger supercell of 132 atoms", "program": "Our DFT code, after the semilocal runs in VASP 6.6.1, with our own scripts for the search, the relaxations and the size correction", "known_error": "As it's run here, against 18 measured levels of s and p elements on a site (13 in Si or Ge), this method was 0.08 eV off on average, or 9% of the gap (36% at worst), and mostly too high, where guessing mid-gap is 32% off. That passed our mark. The tests of the method as it's run here weren't blind: the calculation, and our rules for which values count, were refined after results on those cases had been seen, though nothing was fitted to them."}, "values": {"host_band_gap_eV": 6.64, "stable_charges": null, "transition_levels": [{"charges": "+3/+2", "above_valence_band_eV": 0.3, "below_conduction_band_eV": 6.33}, {"charges": "+2/0", "above_valence_band_eV": null, "below_conduction_band_eV": null}, {"charges": "0/-1", "above_valence_band_eV": 6.21, "below_conduction_band_eV": 0.43}, {"charges": "-1/-2", "above_valence_band_eV": 6.22, "below_conduction_band_eV": 0.42}, {"charges": "-2/-3", "above_valence_band_eV": null, "below_conduction_band_eV": null}], "capture_of_a_carrier": {"charge_before": -1, "captures": "hole", "zero_phonon_line_eV": 6.21, "relaxation_energy_eV": 1.28, "mean_phonon_energy_meV": 61, "huang_rhys_factor": 21.0, "classical_barrier_to_nonradiative_capture_eV": 4.76, "emission_peak_if_radiative_eV": 4.93, "emission_width_at_300_K_eV": 0.72}}}, "DD-RSH-CAM": {"method": {"name": "DD-RSH-CAM supercell at one k-point, with the atoms relaxed from where r²SCAN left them after a search in PBEsol, and also from where the other hybrid did, and corrected for its size, with r²SCAN's changes of energy in a larger supercell of 132 atoms", "program": "Our DFT code, after the semilocal runs in VASP 6.6.1, with our own scripts for the search, the relaxations and the size correction", "known_error": "As it's run here, against 16 measured levels of s and p elements on a site (13 in Si or Ge), this method was 0.10 eV off on average, or 10% of the gap (42% at worst), and mostly too high, where guessing mid-gap is 31% off. That passed our mark. It gave no value for 2 more. The tests of the method as it's run here weren't blind: the calculation, and our rules for which values count, were refined after results on those cases had been seen, though nothing was fitted to them."}, "values": {"host_band_gap_eV": 8.52, "stable_charges": null, "transition_levels": [{"charges": "+3/+2", "above_valence_band_eV": 1.64, "below_conduction_band_eV": 6.88}, {"charges": "+2/0", "above_valence_band_eV": null, "below_conduction_band_eV": null}, {"charges": "0/-2", "above_valence_band_eV": 7.51, "below_conduction_band_eV": 1.01}, {"charges": "-2/-3", "above_valence_band_eV": null, "below_conduction_band_eV": null}, {"charges": "-3/-4", "above_valence_band_eV": null, "below_conduction_band_eV": null}]}}}, "agreement": "This defect has no settled list of stable charges in HSE06 or DD-RSH-CAM, so the functionals aren't compared on those, or on whether it has donor or acceptor levels. Of the levels that can be compared, (+3/+2) differs most: HSE06 and DD-RSH-CAM put it 5% and 19% of the way up their gaps, and differ by 14% of the gap. Levels that aren't settled in HSE06 and DD-RSH-CAM are left out of this comparison, and may differ more. These results aren't independent: the hybrids start from r²SCAN's structures and spins, or from each other's, and try no other charge, and r²SCAN takes HSE06's band edges.", "formation_energy_from_the_elements_in_mid_gap": {"about": "The guest comes from its element at 0 K, and any atom that it replaces returns to its own, so no compound limits their chemical potentials. The Fermi level is in the middle of HSE06's gap, and each method has its own lowest charge there. The elements have r²SCAN's structures and magnetic orders in each method, but for weak moments and moves worth under 0.05 eV, and any change that r²SCAN found in a larger supercell is added in each. Unless it's noted otherwise, the r²SCAN and rev-vdW-DF2 values are VASP's, shifted by our DFT code's difference from it on single points in r²SCAN. The HSE06 value comes from the same code and supercells as its levels, with no dispersion forces. The rev-vdW-DF2 value comes from single points in VASP on r²SCAN's structures and spins, at each charge within 0.5 eV of the lowest in r²SCAN. HSE06's and rev-vdW-DF2's formation energies haven't been checked against measurements. HSE06's value rests on elemental Sc and Y, and a hybrid is poorly suited to a metal with partly filled d bands.", "r²SCAN": {"program": "VASP, shifted towards our DFT code", "charge": 0, "energy_eV": 0.8}, "HSE06": {"program": "our DFT code", "charge": 0, "energy_eV": 0.71, "by_charge_with_fermi_level_at_valence_band_top_eV": {"0": 0.71, "−1": 6.91, "−2": 13.13}}, "rev-vdW-DF2": {"program": "VASP, shifted towards our DFT code", "charge": 0, "energy_eV": 0.74}, "agreement": {"on_the_sign": "they agree", "spread_eV": 0.09, "spread_as_percent_of_the_mean_size": 12}}, "explaining_quantities": {"about": "These are for the first supercell, and the charges that came out stable, except those whose energy is only an estimate. Each functional relaxes from the last one's structure, and stops once it's predicted to gain under 8 meV more (16 in r²SCAN, after its first step), so distances may be a few hundredths of an Å off its own minimum, or still the last one's. One k-point can split bonds that should be equal, by as much as 6% for a soft centre in a narrow gap, and so a splitting of that size doesn't show a real distortion. A guest's move off its site may be false too. Orbitals are Kohn–Sham ones at the supercell's one k-point, which misses the band edges, and count from that functional's own valence-band top with no correction for the cell's charge, so they aren't transition levels. The nearest atoms needn't all be bonded.", "host_band_edges_on_r²SCAN's_structure_with_the_mean_potentials_aligned": {"r²SCAN": {"valence_band_top_eV": 0.0, "conduction_band_bottom_eV": 5.5}, "HSE06": {"valence_band_top_eV": -0.74, "conduction_band_bottom_eV": 5.89}}, "host_static_permittivity_in_r²SCAN_principal_values": [11.8, 12.6, 12.6], "r²SCAN": {"moments_and_shares": "within VASP's atomic spheres", "nearest_atoms_of_the_replaced_atom_Å": {"O": [2.26, 2.26, 2.26, 2.27], "F": [2.42, 2.43, 2.43, 2.43]}, "by_charge": {"+3": {"is_settled": false, "nearest_atoms_Å": {"O": [2.06, 2.06, 2.17, 2.76], "F": [2.08, 2.1, 2.29, 2.3]}, "guest_off_its_site_Å": 0.5, "largest_move_of_a_host_atom_Å": 1.32, "the_cell's_moment_μB": 1, "moment_on_the_guest_μB": -0.01, "highest_filled_orbital": {"eV": -0.03, "percent_on_the_guest": 0}, "lowest_empty_orbital": {"eV": 0.23, "percent_on_the_guest": 1}}, "+2": {"is_settled": false, "nearest_atoms_Å": {"O": [2.05, 2.08, 2.08, 2.64], "F": [2.12, 2.16, 2.33, 2.36]}, "guest_off_its_site_Å": 0.4, "largest_move_of_a_host_atom_Å": 1.3, "the_cell's_moment_μB": 0, "highest_filled_orbital": {"eV": 0.06, "percent_on_the_guest": 1}, "lowest_empty_orbital": {"eV": 4.52, "percent_on_the_guest": 16}}, "+1": {"is_settled": false, "nearest_atoms_Å": {"O": [2.08, 2.08, 2.13, 2.16], "F": [2.27, 2.31, 2.58, 2.58]}, "guest_off_its_site_Å": 0.17, "largest_move_of_a_host_atom_Å": 0.32, "percent_of_the_trapped_carrier_on_the_guest": 2}, "0": {"no_atom_moved_in_this_functional": true, "nearest_atoms_Å": {"O": [2.08, 2.1, 2.1, 2.1], "F": [2.56, 2.56, 2.56, 2.59]}, "guest_off_its_site_Å": 0.19, "largest_move_of_a_host_atom_Å": 0.13, "the_cell's_moment_μB": 0, "highest_filled_orbital": {"eV": -0.03, "percent_on_the_guest": 0}, "lowest_empty_orbital": {"eV": 5.41, "percent_on_the_guest": 37}}, "-1": {"nearest_atoms_Å": {"O": [2.12, 2.12, 2.13, 2.27], "F": [2.36, 2.64, 2.69, 2.7]}, "guest_off_its_site_Å": 0.27, "largest_move_of_a_host_atom_Å": 0.11, "the_cell's_moment_μB": 1, "moment_on_the_guest_μB": 0.29, "highest_filled_orbital": {"eV": 4.59, "percent_on_the_guest": 39}, "lowest_empty_orbital": {"eV": 5.39, "percent_on_the_guest": 17}}, "-2": {"nearest_atoms_Å": {"O": [2.03, 2.11, 2.11, 2.11], "F": [2.48, 2.48, 2.57, 2.65]}, "guest_off_its_site_Å": 0.16, "largest_move_of_a_host_atom_Å": 0.26, "the_cell's_moment_μB": 0, "highest_filled_orbital": {"eV": 4.53, "percent_on_the_guest": 4}, "lowest_empty_orbital": {"eV": 5.5, "percent_on_the_guest": 34}}, "-3": {"is_settled": false, "nearest_atoms_Å": {"O": [2.04, 2.07, 2.1, 2.11], "F": [2.48, 2.49, 2.54, 2.69]}, "guest_off_its_site_Å": 0.17, "largest_move_of_a_host_atom_Å": 0.24, "the_cell's_moment_μB": 1, "moment_on_the_guest_μB": 0.02, "highest_filled_orbital": {"eV": 4.54, "percent_on_the_guest": 3}, "lowest_empty_orbital": {"eV": 5.29, "percent_on_the_guest": 10}}}}, "HSE06": {"moments_and_shares": "Hirshfeld's and Voronoi's, in our DFT code", "nearest_atoms_of_the_replaced_atom_Å": {"O": [2.26, 2.26, 2.26, 2.26], "F": [2.43, 2.43, 2.43, 2.43]}, "by_charge": {"+4": {"is_settled": false, "nearest_atoms_Å": {"O": [1.97, 2.17, 2.17, 2.17], "F": [2.05, 2.06, 2.09, 2.7]}, "guest_off_its_site_Å": 0.56, "largest_move_of_a_host_atom_Å": 0.99, "the_cell's_moment_μB": 0, "highest_filled_orbital": {"eV": -0.02, "percent_on_the_guest": 0}, "lowest_empty_orbital": {"eV": 5.36, "percent_on_the_guest": 2}}, "+3": {"is_settled": false, "nearest_atoms_Å": {"O": [2.05, 2.06, 2.17, 2.74], "F": [2.07, 2.08, 2.28, 2.28]}, "guest_off_its_site_Å": 0.51, "largest_move_of_a_host_atom_Å": 1.32, "the_cell's_moment_μB": 1, "moment_on_the_guest_μB": 0.01, "highest_filled_orbital": {"eV": -0.01, "percent_on_the_guest": 0}, "lowest_empty_orbital": {"eV": 2.13, "percent_on_the_guest": 1}}, "+2": {"is_settled": false, "nearest_atoms_Å": {"O": [2.04, 2.07, 2.08, 2.62], "F": [2.13, 2.15, 2.34, 2.36]}, "guest_off_its_site_Å": 0.4, "largest_move_of_a_host_atom_Å": 1.3, "the_cell's_moment_μB": 0, "highest_filled_orbital": {"eV": 0.06, "percent_on_the_guest": 1}, "lowest_empty_orbital": {"eV": 6.26, "percent_on_the_guest": 16}}, "0": {"is_settled": false, "no_atom_moved_in_this_functional": true, "nearest_atoms_Å": {"O": [2.07, 2.1, 2.1, 2.1], "F": [2.56, 2.56, 2.56, 2.6]}, "guest_off_its_site_Å": 0.19, "largest_move_of_a_host_atom_Å": 0.13, "the_cell's_moment_μB": 0, "highest_filled_orbital": {"eV": -0.04, "percent_on_the_guest": 0}, "lowest_empty_orbital": {"eV": 6.6, "percent_on_the_guest": 14}}, "-1": {"is_settled": false, "nearest_atoms_Å": {"O": [2.11, 2.12, 2.12, 2.28], "F": [2.36, 2.66, 2.71, 2.71]}, "guest_off_its_site_Å": 0.28, "largest_move_of_a_host_atom_Å": 0.11, "the_cell's_moment_μB": 1, "moment_on_the_guest_μB": 0.36, "highest_filled_orbital": {"eV": 5.16, "percent_on_the_guest": 32}, "lowest_empty_orbital": {"eV": 6.56, "percent_on_the_guest": 8}}, "-2": {"is_settled": false, "nearest_atoms_Å": {"O": [2.02, 2.09, 2.1, 2.1], "F": [2.48, 2.49, 2.59, 2.65]}, "guest_off_its_site_Å": 0.17, "largest_move_of_a_host_atom_Å": 0.27, "the_cell's_moment_μB": 0, "highest_filled_orbital": {"eV": 5.07, "percent_on_the_guest": 1}, "lowest_empty_orbital": {"eV": 6.67, "percent_on_the_guest": 11}}, "-3": {"is_settled": false, "nearest_atoms_Å": {"O": [2.03, 2.06, 2.09, 2.09], "F": [2.49, 2.49, 2.54, 2.7]}, "guest_off_its_site_Å": 0.17, "largest_move_of_a_host_atom_Å": 0.25, "the_cell's_moment_μB": 1, "moment_on_the_guest_μB": 0.02, "highest_filled_orbital": {"eV": 5.11, "percent_on_the_guest": 1}, "lowest_empty_orbital": {"eV": 6.47, "percent_on_the_guest": 5}}}}, "DD-RSH-CAM": {"moments_and_shares": "Hirshfeld's and Voronoi's, in our DFT code", "nearest_atoms_of_the_replaced_atom_Å": {"O": [2.26, 2.26, 2.26, 2.26], "F": [2.43, 2.43, 2.43, 2.43]}, "by_charge": {"+4": {"is_settled": false, "nearest_atoms_Å": {"O": [1.97, 2.15, 2.17, 2.19], "F": [2.03, 2.05, 2.07, 2.79]}, "guest_off_its_site_Å": 0.58, "largest_move_of_a_host_atom_Å": 1.02, "the_cell's_moment_μB": 0, "highest_filled_orbital": {"eV": -0.05, "percent_on_the_guest": 0}, "lowest_empty_orbital": {"eV": 8.1, "percent_on_the_guest": 3}}, "+3": {"is_settled": false, "nearest_atoms_Å": {"O": [2.06, 2.07, 2.17, 2.77], "F": [2.06, 2.07, 2.26, 2.27]}, "guest_off_its_site_Å": 0.51, "largest_move_of_a_host_atom_Å": 1.37, "the_cell's_moment_μB": 1, "moment_on_the_guest_μB": 0.01, "highest_filled_orbital": {"eV": -0.04, "percent_on_the_guest": 0}, "lowest_empty_orbital": {"eV": 4.81, "percent_on_the_guest": 1}}, "+2": {"is_settled": false, "nearest_atoms_Å": {"O": [2.04, 2.07, 2.07, 2.62], "F": [2.12, 2.14, 2.33, 2.36]}, "guest_off_its_site_Å": 0.4, "largest_move_of_a_host_atom_Å": 1.32, "the_cell's_moment_μB": 0, "highest_filled_orbital": {"eV": -0.02, "percent_on_the_guest": 0}, "lowest_empty_orbital": {"eV": 8.52, "percent_on_the_guest": 11}}, "0": {"is_settled": false, "no_atom_moved_in_this_functional": true, "nearest_atoms_Å": {"O": [2.07, 2.1, 2.1, 2.1], "F": [2.56, 2.56, 2.56, 2.6]}, "guest_off_its_site_Å": 0.19, "largest_move_of_a_host_atom_Å": 0.13, "the_cell's_moment_μB": 0, "highest_filled_orbital": {"eV": -0.04, "percent_on_the_guest": 0}, "lowest_empty_orbital": {"eV": 8.54, "percent_on_the_guest": 6}}, "-2": {"is_settled": false, "nearest_atoms_Å": {"O": [2.01, 2.08, 2.1, 2.1], "F": [2.48, 2.49, 2.6, 2.66]}, "guest_off_its_site_Å": 0.17, "largest_move_of_a_host_atom_Å": 0.27, "the_cell's_moment_μB": 0, "highest_filled_orbital": {"eV": 5.77, "percent_on_the_guest": 1}, "lowest_empty_orbital": {"eV": 8.61, "percent_on_the_guest": 5}}, "-3": {"is_settled": false, "nearest_atoms_Å": {"O": [2.02, 2.05, 2.08, 2.08], "F": [2.48, 2.49, 2.54, 2.71]}, "guest_off_its_site_Å": 0.17, "largest_move_of_a_host_atom_Å": 0.26, "the_cell's_moment_μB": 1, "moment_on_the_guest_μB": 0.01, "highest_filled_orbital": {"eV": 5.81, "percent_on_the_guest": 1}, "lowest_empty_orbital": {"eV": 8.34, "percent_on_the_guest": 3}}, "-4": {"is_settled": false, "nearest_atoms_Å": {"O": [2.02, 2.02, 2.09, 2.09], "F": [2.45, 2.55, 2.56, 2.65]}, "guest_off_its_site_Å": 0.15, "largest_move_of_a_host_atom_Å": 0.25, "the_cell's_moment_μB": 0, "highest_filled_orbital": {"eV": 5.79, "percent_on_the_guest": 1}, "lowest_empty_orbital": {"eV": 8.73, "percent_on_the_guest": 4}}}}}, "structure": {"host": {"relaxed_in": "r²SCAN", "relaxed_by": "our DFT code", "cell": {"a": 3.796, "c": 18.899}, "sites": [["Y", "6c", 0, 0, 0.2415], ["O", "6c", 0, 0, 0.1213], ["F", "6c", 0, 0, 0.3695]], "starting_structure": "a measured one from the Crystallography Open Database"}, "defect_in_r²SCAN": {"supercell_vectors_Å": [[7.592, -6.575, 0.0], [-7.592, -2.192, 6.3], [-1.898, -7.671, -6.3]], "the_16_nearest_atoms_from_the_guest_by_charge_Å": {"+3, not settled": [["O", 1.48, 1.11, -0.91], ["O", -0.2, -1.84, -0.9], ["F", -0.22, 0.15, 2.07], ["F", 1.68, -0.95, 0.81], ["O", -1.23, 0.72, -1.63], ["F", -2.13, -0.64, 0.56], ["F", -0.54, 2.17, 0.53], ["O", -0.5, 0.28, -2.7], ["Y", 1.62, -3.12, -0.37], ["Y", 3.53, 0.21, -0.35], ["Y", 1.66, -0.92, 3.18], ["Y", 1.56, 3.42, -0.37], ["Y", -2.19, -3.07, -0.34], ["Y", 1.7, 1.33, -3.2], ["Y", -0.3, -2.15, -3.23], ["Y", -2.16, -0.92, 3.11]], "+2, not settled": [["O", -1.19, 0.7, -1.51], ["O", 1.57, 1.12, -0.78], ["O", -0.17, -1.92, -0.79], ["F", -0.17, 0.13, 2.11], ["F", 1.71, -0.99, 0.86], ["F", -2.1, -0.72, 0.69], ["F", -0.43, 2.22, 0.68], ["O", -0.33, 0.2, -2.61], ["Y", 1.67, -3.14, -0.29], ["Y", 3.57, 0.17, -0.26], ["Y", 1.68, 1.28, -3.08], ["Y", -0.27, -2.1, -3.11], ["Y", 1.62, 3.39, -0.26], ["Y", -2.13, -3.1, -0.26], ["Y", 1.7, -0.94, 3.24], ["Y", -2.12, -0.94, 3.18]], "+1, not settled": [["O", 1.68, 1.09, -0.54], ["O", -0.1, -2.01, -0.53], ["O", -1.77, 1.02, -0.59], ["O", -0.27, 0.16, -2.14], ["F", -0.14, 0.09, 2.26], ["F", 1.78, -1.03, 1.05], ["F", -0.14, 2.35, 1.05], ["F", -2.11, -1.05, 1.06], ["Y", -0.17, -2.12, -2.82], ["Y", 1.76, 1.21, -2.82], ["Y", 3.67, 0.08, -0.01], ["Y", 1.79, -3.21, -0.01], ["Y", 1.74, 3.36, 0.0], ["Y", -2.04, -3.19, 0.0], ["Y", -2.1, 1.21, -2.96], ["Y", -1.98, 3.41, -0.02]], "0": [["O", 0.0, 0.01, -2.08], ["O", 0.0, -2.07, -0.36], ["O", -1.79, 1.04, -0.36], ["O", 1.8, 1.03, -0.36], ["F", -1.93, -1.12, 1.25], ["F", 0.0, 2.23, 1.25], ["F", 1.93, -1.11, 1.26], ["F", 0.0, 0.01, 2.59], ["Y", 0.0, -2.19, -2.65], ["Y", 1.9, 1.1, -2.65], ["Y", -1.9, 1.1, -2.65], ["Y", 1.87, 3.27, 0.2], ["Y", -3.77, -0.01, 0.2], ["Y", -1.87, 3.27, 0.2], ["Y", 1.9, -3.25, 0.2], ["Y", -1.9, -3.26, 0.19]], "-1": [["O", -1.92, 0.84, -0.31], ["O", 1.92, 0.85, -0.32], ["O", 0.0, -0.21, -2.11], ["O", 0.0, -2.24, -0.34], ["F", 0.0, 1.99, 1.28], ["F", 0.0, -0.18, 2.63], ["F", 1.97, -1.29, 1.3], ["F", -1.97, -1.3, 1.3], ["Y", -1.87, 0.94, -2.59], ["Y", 1.87, 0.95, -2.59], ["Y", 0.0, -2.36, -2.61], ["Y", 1.85, 3.07, 0.2], ["Y", -1.86, 3.06, 0.19], ["Y", -3.8, -0.18, 0.23], ["Y", 3.81, -0.19, 0.22], ["Y", -1.88, -3.4, 0.22]], "-2": [["O", 1.73, 1.01, -0.32], ["O", 0.04, 0.04, -2.11], ["O", 0.05, -2.07, -0.4], ["O", -1.77, 1.09, -0.39], ["F", 0.06, 0.06, 2.48], ["F", -1.88, -1.08, 1.2], ["F", 1.99, -1.09, 1.22], ["F", 0.04, 2.35, 1.23], ["Y", 0.05, -2.14, -2.69], ["Y", -1.83, 1.13, -2.7], ["Y", 2.03, 1.19, -2.6], ["Y", -3.72, 0.04, 0.15], ["Y", -1.86, -3.24, 0.15], ["Y", 1.97, -3.2, 0.17], ["Y", -1.83, 3.33, 0.17], ["Y", 3.81, 0.15, 0.08]], "-3, not settled": [["O", 1.72, 1.05, -0.32], ["O", -1.72, 1.09, -0.35], ["O", 0.02, -2.06, -0.4], ["O", 0.01, 0.07, -2.11], ["F", 0.05, 0.1, 2.48], ["F", -1.9, -1.05, 1.21], ["F", 1.95, -1.08, 1.21], ["F", 0.03, 2.39, 1.24], ["Y", 0.01, -2.1, -2.69], ["Y", -1.92, 1.18, -2.64], ["Y", 2.01, 1.21, -2.6], ["Y", -1.89, -3.21, 0.16], ["Y", -3.74, 0.13, 0.11], ["Y", 2.0, -3.22, 0.14], ["Y", 3.78, 0.18, 0.09], ["Y", 1.98, 3.28, 0.09]]}}}, "notes": {"on all the methods": ["Charges from +4 to −4 were calculated, in a supercell of 66 atoms whose images lie 10.0 Å apart. There, at one mean-value k-point, away from Γ, VASP relaxed 143 defect structures with PBEsol, and then, with r²SCAN, the best at each charge that the defect held. A relaxation stops, often at its first step in the second functional, once it is predicted to gain under 4 meV more in the first or 8 meV in the second (16 after its first step), and that gain is counted. One that runs out of steps may have up to 50 meV left. The size correction (after Kumagai and Oba) uses a static permittivity of 11.8 to 12.6 by axis. Of the structures in PBEsol, 88 began from random distortions, at charges of +3, +2, +1, 0, −1, −2, −3 and −4, and 34 of these came to no usable end. Where PBEsol left other forms near the best there, the lowest few were relaxed in r²SCAN too. Last, ten in PBEsol began from the best structure of a nearby charge. That stage, with its finds carried to nearby charges, lowered the first supercell's own state by 0.10 eV at −4. Since the first supercell's size can decide between close structures, seven more of them, at charges of +3, −1, −2, −3 and −4, were relaxed in r²SCAN in a larger one too. No clearly lower state came of that.", "An electron that might trap itself beside it wasn't sought.", "This Sc has no valence electron left to give once the defect's charge is 0, so at +2 the further holes are on the host's atoms.", "Only the nearest neighbours are listed, so longer bonds may be left out.", "Every value leaves out spin–orbit coupling, which in r²SCAN hardly changes the host's gap.", "The host was relaxed with its symmetry kept. On a coarser k-mesh that both codes took, VASP's gap with the supercell's PAW files differs from our DFT code's in HSE06 by −0.002 eV (+0.0%), and in DD-RSH-CAM by +0.013 eV (+0.2%).", "DD-RSH-CAM's share of exact exchange comes from the electronic permittivity in r²SCAN, and wasn't made self-consistent. Fitted to the screening in the random-phase approximation on r²SCAN's bands, its inverse range is 1.47 Å⁻¹.", "The search can still miss a lower structure. In 91 settled defects of a random sample, twelve further random starting structures at each charge that they held lowered the least energy at some Fermi level by over 0.1 eV in 11, in r²SCAN's first supercell. The median of those falls was 0.4 eV (17% of the gap), and the largest 1.9 eV. Counting unstable charges too, 27 of 424 states fell by over 0.1 eV. This record's values include no such further random structures.", "At a charge of −4, the stage with random starts replaced the search's earlier state, for a gain of under 0.5 eV. That earlier state may not have gone on to any larger supercell or hybrid, where it could be the lower. ", "To scale any error here, 0.1 eV is 1.5% of this crystal's gap in HSE06. The tests and other runs of ours that the methods' notes cite mostly used earlier builds of the programs."], "on r²SCAN": ["Aligned by the mean electrostatic potential, HSE06's valence-band top lies 0.74 eV below r²SCAN's, and its conduction-band bottom 0.39 eV above r²SCAN's, whose gap is 5.50 eV with the supercell's settings. Unless it is said below, a deep level stays put while those edges move, so its depth changes by that edge's shift.", "With r²SCAN, VASP also relaxed the states that are stable or nearly so in a larger supercell, of 132 atoms whose images lie 12.8 Å apart, and corrected them likewise. That changed their energies by +0.16 eV at +3, +0.06 eV at +2, +0.03 eV at +1 with the hole trapped, −0.01 eV at 0, +0.03 eV at −1, +0.12 eV at −2, +0.19 eV at −3 and +0.47 eV at −4. The results include those changes, while the structures and the relaxation that follows a capture are the first cell's. Any other charge takes the change of the nearest one that was repeated without a trapped carrier. Counting from the valence-band top, the first cell alone gave (+3/+2) at 0.29 eV; (+2/+1) unsettled at 0.88 eV; (+1/0) at 1.10 eV; (0/−1) at 6.06 eV; (−1/−2) at 6.11 eV; (−2/−4) at 6.43 eV. Not all of that is settled. A still larger cell might move (+3/+2) by up to as much again, either way.", "The charges' crossing (+2/0) lies 0.96 eV above the valence-band top.", "At a charge of 0, it has 4 O at 2.10 Å and 4 F at 2.56 to 2.59 Å, where Y had 4 O at 2.26 Å and 4 F at 2.43 Å. At a charge of −1, with one unpaired electron and 43% of the atoms' spin on one Sc, it has 4 O at 2.12 to 2.27 Å and 1 F at 2.36 Å, where Y had 4 O at 2.26 Å and 4 F at 2.43 Å (of which 3 F are now 2.64 to 2.70 Å away), and lies 0.3 Å off the site. At a charge of +2, it has 3 O at 2.05 to 2.08 Å and 4 F at 2.12 to 2.36 Å, where Y had 4 O at 2.26 Å and 4 F at 2.43 Å (of which 1 O is now 2.64 Å away), and lies 0.4 Å off the site, and one O atom has moved 1.3 Å off its site, and two O have formed a bond of 1.49 Å. At a charge of −2, it has 4 O at 2.03 to 2.11 Å and 3 F at 2.48 to 2.57 Å, where Y had 4 O at 2.26 Å and 4 F at 2.43 Å (of which 1 F is now 2.65 Å away). At a charge of −3, with one unpaired electron and 62% of the atoms' spin on six Y, it has 4 O at 2.04 to 2.11 Å and 3 F at 2.48 to 2.54 Å, where Y had 4 O at 2.26 Å and 4 F at 2.43 Å (of which 1 F is now 2.69 Å away). At a charge of +1 the defect has the localised hole. It is shared by two O, which close from 2.69 to 2.33 Å and hold 48% and 32% of its orbital.", "The following capture's numbers are only for information, and aren't settled, since the energy of one of its two charges isn't. At a charge of +1 the defect can capture an electron from the conduction-band bottom, which frees 5.57 eV. The atoms then move, by 3.1 amu^½ Å in mass-weighted distance, and give 1.72 eV to phonons, so the emission peaks at 3.85 eV. Of that relaxation, 0.44 eV is the correction for the cell's size, mostly for the ions' polarisation beyond it. The motion and its forces are only those within the cell. By the forces that set off that motion, the phonons' mean energy is 51 meV, and so the Huang–Rhys factor is 34. That makes the band 0.70 eV wide at half its height in the cold, and 0.80 eV at 300 K. The two states' parabolas cross 2.1 eV up, which is the classical barrier to capture without light. Any error in HSE06's gap passes into these energies.", "Where Sc has a partly filled d or f shell, its levels are less sure, since r²SCAN misplaces such a shell.", "At a charge of −3, but for the move of the conduction-band bottom to HSE06's, electrons are bound hardly more deeply than in the perfect crystal, if at all, and may lie on the host. So that charge isn't counted. At a charge of +3, some of the holes are in a bond between the host's own O atoms. In r²SCAN the lowest such bond that we found in the perfect crystal, calculated likewise, has its own level (+2/0) 0.69 eV above the valence-band top. The defect's state in r²SCAN lies 0.35 eV higher than it would with such holes in such bonds far away, so that method counts no charge from +3 up. A hole traps itself beside it by 1.07 eV, and in the perfect crystal by 0.97 eV, so the defect hardly binds it, and the energy and levels at a charge of +1 aren't counted. Whether a charge more positive than 0 is stable isn't known, since that turns on an energy that this method can't give. Whether a charge more negative than −2 is stable isn't known, since that turns on an energy that this method can't give.", "These numbers aren't settled, and are only for information. With the Fermi level at the valence-band top, the formation energy came out at −1.56 eV at a charge of +3, −1.37 eV at +2, −0.53 eV at +1, 19.35 eV at −3 and 26.05 eV at −4. A localised carrier's energy is from an orbital of the distorted cell without it, and moves with its band edge from r²SCAN to HSE06. Counted from the valence-band top, the runs put the level (+3/+2) at 0.19 eV, the level (+2/+1) at 0.84 eV, the level (+1/0) at 1.07 eV and the level (−2/−3) at 6.51 eV.", "F₂ and O₂ are taken as no richer than at 1000 K and 1 bar, and all else is at 0 K. With the Fermi level less than 0.22 eV below the conduction-band bottom its energy is below zero, so it would form until it had pushed the Fermi level back.", "By this method, the last electron at a charge of −1 and −2 is bound hardly more deeply, if at all, than one that traps itself in the perfect crystal, which gains perhaps 0.66 eV with its self-interaction avoided. So it may belong or pass to the host, and those charges may not be stable. The charge −1 is stable by only 0.05 eV, which is within this method's error, so it may not be stable at all. HSE06 often makes so wide a gap too narrow, by a few tenths of an eV or, in the widest, by over 2 eV, so levels may lie further from one edge or both than is given, and one just inside the true gap may be missed. The edges' error also passes into the formation energies of charged states, and of those with a shallow or localised carrier.", "The chemical potentials rest on energies at 0 K in r²SCAN, by our DFT code, of the elements, the host and any competing phases, each relaxed within its symmetry and searched for lower magnetic states in small cells. Those phases were picked from lists of known and predicted crystals by earlier calculations and learned potentials' estimates, so one may have been missed. Unmeasured cells that seem to be only the host with a little of the guest weren't counted.", "The formation energy depends only on the difference between the two chemical potentials, and other pairs may give the same.", "The potentials depend on a compound of which our lists have no measured structure. If it isn't really so stable, the defect would usually cost less."], "on HSE06": ["Our DFT code then relaxed the perfect cell and twelve of the defect's structures in HSE06, on the same lattice. The perfect cell's atoms moved by up to 0.01 Å, which gained 0.02 eV, and the defect's structures were given the same moves beforehand. The valence-band top and the gap of 6.64 eV are HSE06's by our DFT code for the crystal's own cell, whose atoms were relaxed likewise, but on a k-mesh and with its symmetry kept. That hardly changed the gap.", "The study in r²SCAN has these doubts. At a charge of −3, but for the move of the conduction-band bottom to HSE06's, electrons are bound hardly more deeply than in the perfect crystal, if at all, and may lie on the host. So that charge isn't counted. At a charge of +3, some of the holes are in a bond between the host's own O atoms. In r²SCAN the lowest such bond that we found in the perfect crystal, calculated likewise, has its own level (+2/0) 0.69 eV above the valence-band top. The defect's state in r²SCAN lies 0.35 eV higher than it would with such holes in such bonds far away, so that method counts no charge from +3 up. A hole traps itself beside it by 1.07 eV, and in the perfect crystal by 0.97 eV, so the defect hardly binds it, and the energy and levels at a charge of +1 aren't counted. Whether a charge more positive than 0 is stable isn't known, since that turns on an energy that this method can't give. Whether a charge more negative than −2 is stable isn't known, since that turns on an energy that this method can't give. The hybrid started only from its structures and what those became in the other hybrid, so a level beside a charge of +1 and −3 isn't settled here either.", "At a charge of +4, some of the holes are in a bond between the host's own O atoms. In HSE06 the lowest such bond that we found in the perfect crystal, calculated likewise, has its own level (+2/0) 0.91 eV above the valence-band top. The defect's state in HSE06 lies 1.37 eV higher than it would with such holes in such bonds far away (by that bond's energy in the first supercell), so they are taken as the host's, and that method counts no charge from +4 up. Whether a charge more positive than +3 is stable isn't known.", "At each structure's end our DFT code searched for a lower electronic state, with the net spin free. The atoms were held in that search, so it can miss a state that is lower only once they have moved. For the states that count it found none more than 0.03 eV lower.", "At a charge of +4 the defect was also relaxed from the structure and spin that it has in DD-RSH-CAM, which gave no clearly lower state that it holds tightly. At a charge of +1 the defect was also relaxed from the structure and spin that it has in DD-RSH-CAM, which gave no clearly lower state that it holds tightly.", "With r²SCAN, VASP also relaxed the states that are stable or nearly so in a larger supercell, of 132 atoms whose images lie 12.8 Å apart, and corrected them likewise. That changed their energies by +0.16 eV at +3, +0.06 eV at +2, +0.03 eV at +1, −0.01 eV at 0, +0.03 eV at −1, +0.12 eV at −2, +0.19 eV at −3 and +0.47 eV at −4. HSE06 wasn't run in that cell, and its energies at those charges are given the same changes. A still larger cell might move a level by up to as much again, either way. Any other charge takes the change of the nearest one that was repeated without a trapped carrier. Where its own hole is spread and not trapped, that state takes the change of the one without it.", "As the Fermi level rises through the gap, the defect's charge seems to go from +4 to +3, then +2, then 0, then −1, then −2, then −3. (+4/+3) isn't settled, and came out 0.14 eV above the valence-band top and 6.50 eV below the conduction-band bottom. (+3/+2) lies 0.30 eV above the valence-band top and 6.33 eV below the conduction-band bottom. (+2/0) isn't settled, and came out 1.16 eV above the valence-band top and 5.47 eV below the conduction-band bottom. It takes more than one electron at once (negative U), and there the charge +1 lies 0.54 eV higher. (0/−1) lies 6.21 eV above the valence-band top and 0.43 eV below the conduction-band bottom. (−1/−2) lies 6.22 eV above the valence-band top and 0.42 eV below the conduction-band bottom. (−2/−3) isn't settled, and came out 6.57 eV above the valence-band top and 0.07 eV below the conduction-band bottom.", "Counting from the valence-band top, the study from r²SCAN's energies, in the same gap, has (+3/+2) at 0.19 eV; (+2/+1) unsettled at 0.84 eV; (+1/0) at 1.07 eV; (0/−1) at 6.10 eV; (−1/−2) at 6.20 eV; (−2/−3) at 6.51 eV. That study's energy at a charge of +1 isn't plain r²SCAN's, whose self-interaction tends to spread a carrier. The trapped hole's energy is taken from its orbital, as calculated in the same structure without that carrier. Not all of that study's levels are settled.", "At a charge of 0, it has 4 O at 2.07 to 2.10 Å and 4 F at 2.56 to 2.60 Å, where Y had 4 O at 2.26 Å and 4 F at 2.43 Å. At a charge of −1, with one unpaired electron and 36% of the atoms' spin on one Sc, it has 4 O at 2.11 to 2.28 Å and 1 F at 2.36 Å, where Y had 4 O at 2.26 Å and 4 F at 2.43 Å (of which 3 F are now 2.66 to 2.71 Å away), and lies 0.3 Å off the site. At a charge of +2, it has 3 O at 2.04 to 2.08 Å and 4 F at 2.13 to 2.36 Å, where Y had 4 O at 2.26 Å and 4 F at 2.43 Å (of which 1 O is now 2.62 Å away), and lies 0.4 Å off the site, and one O atom has moved 1.3 Å off its site, and two O have formed a bond of 1.47 Å. At a charge of −2, it has 4 O at 2.02 to 2.10 Å and 3 F at 2.48 to 2.59 Å, where Y had 4 O at 2.26 Å and 4 F at 2.43 Å (of which 1 F is now 2.65 Å away). At a charge of +3, with one unpaired electron and 91% of the atoms' spin on two O, it has 3 O at 2.05 to 2.17 Å and 4 F at 2.07 to 2.28 Å, where Y had 4 O at 2.26 Å and 4 F at 2.43 Å (of which 1 O is now 2.74 Å away), and lies 0.5 Å off the site, and one O atom has moved 1.3 Å off its site, and two O have formed a bond of 1.30 Å.", "The defect's own relaxation in HSE06 gained 1.83 eV at +4, 0.11 eV at +3, 0.02 eV at +2, 0.02 eV at +1, 0.00 eV at 0, 0.01 eV at −1, 0.02 eV at −2, 0.01 eV at −3 and 0.01 eV at −4. With self-interaction taken out, the study in r²SCAN traps a hole 1.07 eV from the valence-band top, at a charge of +1. Methods can differ by half an eV or more on such a carrier, even on one structure.", "At a charge of −1 the defect can capture a hole from the valence-band top, which frees 6.21 eV. The atoms then move, by 2.1 amu^½ Å in mass-weighted distance, and give 1.28 eV to phonons, so the emission peaks at 4.93 eV. Of that relaxation, 0.43 eV is the correction for the cell's size, mostly for the ions' polarisation beyond it. The motion and its forces are only those within the cell. By the forces that set off that motion, the phonons' mean energy is 61 meV, and so the Huang–Rhys factor is 21. That makes the band 0.66 eV wide at half its height in the cold, and 0.72 eV at 300 K. The two states' parabolas cross 4.8 eV up, which is the classical barrier to capture without light. Any error in HSE06's gap passes into these energies. Stiff modes rule the phonons' mean energy, so the Huang–Rhys factor is a lower bound. This hybrid's light, as it's calculated here, wasn't checked against measurement.", "Where Sc has a partly filled d or f shell, its levels are less sure, since its starting structures and spins come from semilocal functionals, and a hybrid too can misplace such a shell. That near the valence-band top, and at so high a charge, (+4/+3) may not lie in the gap at all, given the error of the correction for the cell's size. That near the conduction-band bottom, and at so high a charge, (−2/−3) may not lie in the gap at all, given the error of the correction for the cell's size.", "The charge −1 is stable by only 0.01 eV, which is within this method's error, so it may not be stable at all. In the study in r²SCAN, the last hole at a charge of +3 is bound hardly more deeply, if at all, than one that traps itself in the perfect crystal, which gains 0.97 eV with its self-interaction avoided. So it may belong or pass to the host, and that charge may not be stable. In the study in r²SCAN, the last electron at a charge of −1 and −2 is bound hardly more deeply, if at all, than one that traps itself in the perfect crystal, which gains perhaps 0.66 eV with its self-interaction avoided. So it may belong or pass to the host, and those charges may not be stable. HSE06 often makes so wide a gap too narrow, by a few tenths of an eV or, in the widest, by over 2 eV, so levels may lie further from one edge or both than is given, and one just inside the true gap may be missed.", "The search can miss holes that are trapped on separate anions, and the hybrid was given a further start for them only where its notes say so, on one choice of atoms. So a state with several holes may lie lower than any here, by some tenths of an eV or more, which would move or add levels on the valence band's side.", "At a charge of +3 or +2, some of the holes are in a bond between the host's own O atoms. In HSE06 the lowest such bond that we found in the perfect crystal, calculated likewise, has its own level (+2/0) 0.91 eV above the valence-band top."], "on DD-RSH-CAM": ["Our DFT code then relaxed the perfect cell and eleven of the defect's structures in DD-RSH-CAM, on the same lattice. The perfect cell's atoms moved by up to 0.01 Å, which gained 0.02 eV, and the defect's structures were given the same moves beforehand. The valence-band top and the gap of 8.52 eV are DD-RSH-CAM's by our DFT code for the crystal's own cell, whose atoms were relaxed likewise, but on a k-mesh and with its symmetry kept. That hardly changed the gap. DD-RSH-CAM's share of exact exchange falls from 100% at short range to 31% at long range, which is the inverse of the crystal's electronic permittivity, and is half way between at 0.3 Å.", "The study in r²SCAN has these doubts. At a charge of −3, but for the move of the conduction-band bottom to HSE06's, electrons are bound hardly more deeply than in the perfect crystal, if at all, and may lie on the host. So that charge isn't counted. At a charge of +3, some of the holes are in a bond between the host's own O atoms. In r²SCAN the lowest such bond that we found in the perfect crystal, calculated likewise, has its own level (+2/0) 0.69 eV above the valence-band top. The defect's state in r²SCAN lies 0.35 eV higher than it would with such holes in such bonds far away, so that method counts no charge from +3 up. A hole traps itself beside it by 1.07 eV, and in the perfect crystal by 0.97 eV, so the defect hardly binds it, and the energy and levels at a charge of +1 aren't counted. Whether a charge more positive than 0 is stable isn't known, since that turns on an energy that this method can't give. Whether a charge more negative than −2 is stable isn't known, since that turns on an energy that this method can't give. The hybrid started only from its structures and what those became in the other hybrid, so a level beside a charge of +1 and −3 isn't settled here either.", "At a charge of +4, some of the holes are in a bond between the host's own O atoms. In DD-RSH-CAM the lowest such bond that we found in the perfect crystal, calculated likewise, has its own level (+2/0) 2.20 eV above the valence-band top. The defect's state in DD-RSH-CAM lies 1.44 eV higher than it would with such holes in such bonds far away (by that bond's energy in the first supercell), so they are taken as the host's, and that method counts no charge from +4 up. Whether a charge more positive than +3 is stable isn't known.", "At each structure's end our DFT code searched for a lower electronic state, with the net spin free. The atoms were held in that search, so it can miss a state that is lower only once they have moved. For the states that count it found none more than 0.03 eV lower.", "At a charge of +4 the defect was also relaxed from the structure and spin that it has in HSE06, which gave the state that counts, whose gain on relaxing is from there.", "With r²SCAN, VASP also relaxed the states that are stable or nearly so in a larger supercell, of 132 atoms whose images lie 12.8 Å apart, and corrected them likewise. That changed their energies by +0.16 eV at +3, +0.06 eV at +2, +0.03 eV at +1, −0.01 eV at 0, +0.03 eV at −1, +0.12 eV at −2, +0.19 eV at −3 and +0.47 eV at −4. DD-RSH-CAM wasn't run in that cell, and its energies at those charges are given the same changes. A still larger cell might move a level by up to as much again, either way. Any other charge takes the change of the nearest one that was repeated without a trapped carrier. Where its own hole is spread and not trapped, that state takes the change of the one without it.", "As the Fermi level rises through the gap, the defect's charge seems to go from +4 to +3, then +2, then 0, then −2, then −3, then −4. (+4/+3) isn't settled, and came out 1.31 eV above the valence-band top and 7.22 eV below the conduction-band bottom. (+3/+2) lies 1.64 eV above the valence-band top and 6.88 eV below the conduction-band bottom. (+2/0) isn't settled, and came out 2.47 eV above the valence-band top and 6.06 eV below the conduction-band bottom. It takes more than one electron at once (negative U), and there the charge +1 lies 0.47 eV higher. (0/−2) lies 7.51 eV above the valence-band top and 1.01 eV below the conduction-band bottom. It takes more than one electron at once, but there the charge −1 lies 0.03 eV higher, so near that a negative U isn't shown. (−2/−3) isn't settled, and came out 7.86 eV above the valence-band top and 0.66 eV below the conduction-band bottom. (−3/−4) isn't settled, and came out 8.06 eV above the valence-band top and 0.47 eV below the conduction-band bottom.", "Counting from the valence-band top, the study from r²SCAN's energies, in HSE06's gap of 6.6 eV, has (+3/+2) at 0.19 eV; (+2/+1) unsettled at 0.84 eV; (+1/0) at 1.07 eV; (0/−1) at 6.10 eV; (−1/−2) at 6.20 eV; (−2/−3) at 6.51 eV. That puts (+3/+2) 6.45 eV, (+1/0) 5.57 eV, (0/−1) 0.54 eV, (−1/−2) 0.44 eV and (−2/−3) 0.13 eV below HSE06's conduction-band bottom. That study's energy at a charge of +1 isn't plain r²SCAN's, whose self-interaction tends to spread a carrier. The trapped hole's energy is taken from its orbital, as calculated in the same structure without that carrier. Not all of that study's levels are settled.", "At a charge of 0, it has 4 O at 2.07 to 2.10 Å and 4 F at 2.56 to 2.60 Å, where Y had 4 O at 2.26 Å and 4 F at 2.43 Å. At a charge of +2, it has 3 O at 2.04 to 2.07 Å and 4 F at 2.12 to 2.36 Å, where Y had 4 O at 2.26 Å and 4 F at 2.43 Å (of which 1 O is now 2.62 Å away), and lies 0.4 Å off the site, and one O atom has moved 1.3 Å off its site, and two O have formed a bond of 1.45 Å. At a charge of −2, it has 4 O at 2.01 to 2.10 Å and 3 F at 2.48 to 2.60 Å, where Y had 4 O at 2.26 Å and 4 F at 2.43 Å (of which 1 F is now 2.66 Å away). At a charge of +3, with one unpaired electron and 94% of the atoms' spin on two O, it has 3 O at 2.06 to 2.17 Å and 4 F at 2.06 to 2.27 Å, where Y had 4 O at 2.26 Å and 4 F at 2.43 Å (of which 1 O is now 2.77 Å away), and lies 0.5 Å off the site, and one O atom has moved 1.4 Å off its site, and two O have formed a bond of 1.28 Å. At a charge of −3, with one unpaired electron and 66% of the atoms' spin on six Y, it has 4 O at 2.02 to 2.08 Å and 3 F at 2.48 to 2.54 Å, where Y had 4 O at 2.26 Å and 4 F at 2.43 Å (of which 1 F is now 2.71 Å away).", "The defect's own relaxation in DD-RSH-CAM gained 0.06 eV at +4, 0.22 eV at +3, 0.05 eV at +2, 0.11 eV at +1, 0.00 eV at 0, 0.03 eV at −1, 0.04 eV at −2, 0.03 eV at −3 and 0.04 eV at −4. With self-interaction taken out, the study in r²SCAN traps a hole 1.07 eV from the valence-band top, at a charge of +1. Methods can differ by half an eV or more on such a carrier, even on one structure.", "The following capture's numbers are only for information, and aren't settled, since one of its two states isn't counted as stable. At a charge of +2 the defect can capture an electron from the conduction-band bottom, which frees 5.59 eV. The atoms then move, by 6.6 amu^½ Å in mass-weighted distance, and give 4.91 eV to phonons, so the emission peaks at 0.68 eV. Of that relaxation, 0.39 eV is the correction for the cell's size, mostly for the ions' polarisation beyond it. The motion and its forces are only those within the cell. By the forces that set off that motion, the phonons' mean energy is 53 meV, and so the Huang–Rhys factor is 92. That makes the band 1.20 eV wide at half its height in the cold, and 1.37 eV at 300 K. The two states' parabolas cross 0.02 eV up, which is the classical barrier to capture without light. Any error in DD-RSH-CAM's gap passes into these energies. This capture is at the level (+2/+1), 2.93 eV above the valence-band top and 5.59 eV below the conduction-band bottom. That isn't among the levels above, since the state at a charge of +1 misses being stable by 0.47 eV where it comes nearest. In that state, with one unpaired electron and 81% of the atoms' spin on one O, it has 4 O at 2.05 to 2.15 Å and 2 F at 2.25 Å, where Y had 4 O at 2.26 Å and 4 F at 2.43 Å (of which 2 F are now 2.74 Å away).", "Where Sc has a partly filled d or f shell, its levels are less sure, since its starting structures and spins come from semilocal functionals, and a hybrid too can misplace such a shell.", "In the study in r²SCAN, the last hole at a charge of +3 is bound hardly more deeply, if at all, than one that traps itself in the perfect crystal, which gains 0.97 eV with its self-interaction avoided. So it may belong or pass to the host, and that charge may not be stable. In the study in r²SCAN, the last electron at a charge of −2 is bound hardly more deeply, if at all, than one that traps itself in the perfect crystal, which gains perhaps 0.66 eV with its self-interaction avoided. So it may belong or pass to the host, and that charge may not be stable. In our tests on oxides of Zn, Cd or main-group metals, DD-RSH-CAM's gap was usually wider than the measured one, in nine of them by 0.7 eV on average. So this gap may be too wide, and levels may lie nearer one edge or both than is given.", "The search can miss holes that are trapped on separate anions, and the hybrid was given a further start for them only where its notes say so, on one choice of atoms. So a state with several holes may lie lower than any here, by some tenths of an eV or more, which would move or add levels on the valence band's side.", "At a charge of +3 or +2, some of the holes are in a bond between the host's own O atoms. In DD-RSH-CAM the lowest such bond that we found in the perfect crystal, calculated likewise, has its own level (+2/0) 2.20 eV above the valence-band top."]}, "run_times": ["HSE06 single point, with a search for lower states, in our DFT code, 2 runs (66 atoms): 99 to 251 s each on 8 vCPUs (AMD EPYC).", "HSE06 relaxation, with a search for lower states, in our DFT code, 14 runs (66 atoms): 174 to 2,524 s each on 8 vCPUs (AMD EPYC, Intel Xeon).", "HSE06 band edges of the host in our DFT code (6 atoms): 12 s on 16 vCPUs (AMD EPYC).", "HSE06 relaxation of the host's own cell in our DFT code (6 atoms): 43 s on 8 vCPUs (AMD EPYC).", "HSE06 band edges of the host in our DFT code (6 atoms): 22 s on 8 vCPUs (AMD EPYC).", "DD-RSH-CAM single point, with a search for lower states, in our DFT code, 2 runs (66 atoms): 415 to 2,672 s each on 8 vCPUs (AMD EPYC, Intel Xeon).", "DD-RSH-CAM relaxation, with a search for lower states, in our DFT code, 13 runs (66 atoms): 368 to 3,152 s each on 8 vCPUs (AMD EPYC, Intel Xeon).", "DD-RSH-CAM band edges of the host in our DFT code (6 atoms): 27 s on 16 vCPUs (AMD EPYC).", "DD-RSH-CAM relaxation of the host's own cell in our DFT code (6 atoms): 59 s on 8 vCPUs (AMD EPYC).", "DD-RSH-CAM band edges of the host in our DFT code (6 atoms): 104 s on 8 vCPUs (Intel Xeon).", "HSE06 single point of a reference in our DFT code, 2 runs (2 atoms): 32 to 34 s each on 8 vCPUs (AMD EPYC).", "r²SCAN single point, with a search for lower states, in our DFT code, 8 runs (66 atoms): 31 to 120 s each on 8 vCPUs (AMD EPYC, Intel Xeon).", "r²SCAN single point of a reference in our DFT code, 2 runs (2 atoms): 7 to 15 s each on 8 vCPUs (AMD EPYC).", "G₀W₀ of the host in our DFT code (6 atoms): 42 s on 16 vCPUs (AMD EPYC).", "G₀W₀ of a doped supercell in our DFT code, 3 runs (66 atoms): 113 to 137 s each on 16 vCPUs (Intel Xeon)."]}